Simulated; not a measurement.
{"film": "Rh", "face": "Rh(211)", "precursor": "Rh(acac)(cod)", "co_reactants": ["O3", "H2"], "abbreviations": {"Hacac": "acetylacetone (enol), C5H8O2", "acac": "acetylacetonate, C5H7O2", "cod": "1,5-cyclooctadiene, C8H12"}, "about": "A calculated cycle of thermal atomic layer deposition (ALD), in growth on one face of the film itself, so it says nothing of nucleation on another material. Its values are calculated, and use a measurement only where they say so. The precursor and the process may never have been tried, and volatility wasn't calculated. * marks an adsorbed species, (g) a gas and (s) a solid. Formulas show which atoms are joined, and no multiple bonds.", "caveat": "In rev-vdW-DF2's tests of this slab with Cl, CO and an adatom, a finer k-mesh than the energies' moved an energy of adsorption by up to 0.02 eV (1.3%), a wider cell (where the site was the same) by 0.006 eV (0.4%), and more held layers by 0.03 eV (1.7%), where the percentages are of those energies' mean size. The clean slab has no moment in rev-vdW-DF2, but r²SCAN+rVV10 has a magnetic state that is 2 meV an atom lower, which isn't used.", "series": ["Thermal ALD on Rh(211) with O3 and then H2, in which the metal's precursor changes", "Thermal ALD on Rh(211) from Rh(acac)(cod), in which the co-reactant changes", "Thermal ALD from Rh(acac)(cod) and O3 and then H2, in which the film or its face changes"], "conditions": "Rh(acac)(cod) at 10 Pa for 2 s, then O3 at 100 Pa for 10 s, then H2 at 100 Pa for 10 s, each followed by 5 s in vacuum.", "method": {"slab": "The slab was cut from the crystal at rev-vdW-DF2's lattice (a = 3.811 Å), and is 8.4 Å thick, with its lowest 50% of atoms held. It has (111) terraces three atoms wide, between (100) steps.", "dft": "Plane-wave PAW DFT in our DFT code. Each adsorbed fragment and each step was calculated alone on a slab about 11 to 14 Å wide. Learned potentials proposed poses and paths, and rev-vdW-DF2 gave the structures and the adsorbates' harmonic vibrations. r²SCAN+rVV10, optB88-vdW and RPBE are single points on those. optB88-vdW is close kin to rev-vdW-DF2, so their agreement shows little. RPBE has no dispersion, and can leave a molecule unbound on those structures, which acts as a false barrier to its landing, so its kinetics means little for bulky precursors.", "network": "The steps were listed by rule: the loss of each ligand, the scissions of small fragments, chosen transfers of H and of ligands, and the ways to volatile products. A step outside that list may be faster. A metal complex or silane that any of our cycles doses is taken only in the pose in which it lands, even where a step makes it on the face. Some have a form that is lower by 0.2 to about 2 eV, so such a step can be far too slow. A larger ligand breaks down only by the one or two routes that a rough search with the learned potential PET-MAD found easiest, and takes H in one order. That choice matters: for one Ru precursor, adding other cycles' carbon fragments cut the growth 7 to 600 times, and the precursor's own deposition thousands of times.", "rates": "Harmonic transition-state theory, on the adsorbates' own modes less a saddle's lowest, with those under 50 cm⁻¹ raised to that, and ideal gases with their full entropy. There's no tunnelling, and equivalent paths count once. Diffusion and a molecule's landing in its adsorbed state are assumed to have no barrier. An atom joins or leaves a solid, with no barrier, as a bare adatom. On a flat face a lone one usually lies well above the solid, so the last ligand may leave more easily at a real step or island. A metal atom can also do so with one of the face's O, as at a kink, and in a further run with one halogen. Either can give etching, which may or may not be real. Where DFT's layers of a compound film's own elements, or of Al or Zn, gather into islands, atoms also pass straight between those and the solids, which can speed etching as well as growth, though a step's values are a lone adatom's. Other atoms first have to leave theirs.", "simulation": "Our own mean-field rate equations, with 15 sites a nm² and nothing fitted to measurements, ran from the clean face for up to 100 cycles. Residues can go on building up for thousands, so even a growth that isn't marked as still changing may later fall, or stop. By-products never return, one with a metal, Si or B but no C or H leaves no faster than its vapour pressure in that functional allows (where it isn't also a reactant, and the calculated solids and 100 Pa of O2 can make it up; RPBE's is often many powers of ten above the others', and can give false etching), and the face keeps its structure. In a cycle, residues stay on top and block the face, and a solid that their chemical potentials favour is only noted. The precursor was also run by itself, on the steps that all its cycles on this face share, and once more with its metal's carbides, nitrides, oxides and phosphides free to grow and one atomic layer of the film within reach. Any carbon of its own can also become graphite, with no barrier, in a third such run, and in no other. In those three its own O, and its N except on a nitride, are crowded as its other fragments are. No other solid has a surface of its own, so the model can miss the growth of an oxide that ends a real window. The cycles ended sooner only where they repeated exactly, or were very slow to integrate. Any others are marked as still changing if their deposit varied by over 5% plus 0.005 atoms a nm² in the last 30, unless they swing. A swing's mean can depend on the time steps. Bare foreign adatoms that are under 1e-20 a site name no solid, unless the face also holds islands of them, or bare carbon chains.", "crowding": "A fragment's binding weakens as in DFT's layers of it, or of one with the same two or more atoms other than H, and steeply beyond the densest, which a small cell can make too sharp for a large ligand. Any other, and NH3, is raised by the layer's spreading pressure times its van der Waals footprint, and if it's volatile by at most its binding. Any attraction in DFT's layers is left out, unless single atoms gather into islands. A gas with a calculated vapour pressure counts as volatile above 1e-4 Pa, a sharp switch that can itself start or stop the growth. Only this cycle's own layers lend their curves, so another cycle on this face may crowd the same fragment differently. A molecule that may lie on top of the layer takes almost no room, so one that evaporates slowly can pile up past a layer. A metal complex's saddle is raised as its reactants are, and any other by the mean of its two sides. There are no hydrogen bonds between unlike species, so NH3 and H2O are hindered too much. In 5678 of our rev-vdW-DF2 calculations of a fragment or a saddle in a layer of another, made after this rule was chosen, the mean rise was 0.52 eV, and 0.80 eV by this rule, whose mean error was 0.50 eV (77% of the rises' mean size). 40% of those layers were of O, CO, Cl or F, and 75% on pure metals. A full layer can jam, since a step's products need their whole size in it, which can give a false lack of growth. Growth can be very sensitive to those sizes: making one residue 7% smaller cut one cycle's a hundredfold, and giving fragments that differ only in H their own sizes, in place of one, moved some onsets by over 200 K, in several functionals alike. The model also assumes that H crowds only H, that bare metal atoms crowd only each other, that a co-reactant's own O, N, halogen, Si, B, Al or Zn species crowd only each other (but for O beside a halide or oxide precursor), and that all the rest crowd each other. In DFT's layers those groups do crowd each other. The assumption stands in for a real layer's defects and for reactions on top of it, so the groups' amounts can add up to more than a real face holds. One further run has a single group. Where a layer was calculated in two cells, and its lone fragment binds more strongly in the wider one than in the narrower, that gain is left out, as is any smaller repulsion."}, "checks_against_measurements": ["This model missed our pass mark against published processes (70% of each outcome right, and temperatures within 50 K, better than guessing their median and 75% in order). So did an earlier version, whose cases guided its changes. It ran at its own doses, on flat faces, and is fitted to no case, but wasn't built blind to any. Growth counted, self-limited or not, at any temperature that the paper tried, unless one foreign solid stayed favoured. The figures are rev-vdW-DF2's. Its new cases are too few for a pass. Of 6 processes that grew the metal, it grew it in 3, but all of those are just old cases with one more dose. In 6 that grew an oxide or a nitride, it grew no metal, but nothing else either. For 7 precursors, its temperatures of decomposition were a mean 219 K from the published ones (42% of the absolute temperature; +162 K with its sign), or 120 K (23%; +40 K) if their carbon can become graphite, against 85 K for guessing their median. Many of the published ones are only upper bounds, and one is disputed. On the old cases, which are no test of the changes, it grew the metal in 19 of the 24 that did (RPBE in 4, and rev-vdW-DF2 in 2 if every adsorbate crowds every other), and wrongly in 3 of the 11 that didn't. It was off by 78 K (16%; +58 K) in 18 lowest reported temperatures of growth, against 47 K for guessing, and by 267 K (50%; +255 K) in 8 of decomposition, or 126 K (24%; +37 K) with graphite, against 86 K. Temperatures outside 50 to 650 °C count as those ends, and without graphite 9 of the 15 precursors didn't decompose below 650 °C. Most of the processes that grew the metal burn the ligands of Ru, Rh or Ir, and none confirms the model's growth from a chloride, or of a silicide or an aluminide.", "Against the tabulated enthalpies of 26 whole reactions of 12 precursors (halides, carbonyls and RuO₄), for each molecule of precursor, the mean absolute error was 1.57 eV (47% of the mean size) in rev-vdW-DF2, 1.59 (47%) in r²SCAN+rVV10, 1.94 (57%) in optB88-vdW and 1.76 (52%) in RPBE. Every one was too far uphill in every method, so the methods' spread doesn't show this error. VASP repeated three of them in all but RPBE, and was a further 0.05 to 0.36 eV uphill (2% to 13% of the error). In rev-vdW-DF2, 93 differences between them of over 0.3 eV (5.1 on average) were 15% off, and 95% had the right sign. So rev-vdW-DF2 missed our pass mark (0.5 eV and 15%). For 3 that burn two precursors' ligands, the mean absolute error was 5.53 eV (8.9% of the mean size) in rev-vdW-DF2, 4.46 (7.1%) in r²SCAN+rVV10, 5.67 (9.1%) in optB88-vdW and 4.88 (7.8%) in RPBE. So rev-vdW-DF2 missed our pass mark (the same).", "Against 15 barriers of small molecules on Ru, Rh, Ir and NiAl, derived from measurements (three are those of functionals that match molecular beams, one of them RPBE), the mean absolute error was 0.41 eV (46% of the mean size) in rev-vdW-DF2, 0.50 (55%) in r²SCAN+rVV10, 0.35 (39%) in optB88-vdW and 0.16 (18%) in RPBE. On average rev-vdW-DF2 put the 7 from the gas 0.56 eV (77%) too low, the 5 splittings on the surface 0.29 eV (31%) too low and the 3 recombinations 0.28 eV (22%) too high. In rev-vdW-DF2, 29 differences between them of over 0.2 eV (0.87 on average) were 58% off, and 86% had the right sign. So rev-vdW-DF2 missed our pass mark (0.2 eV and 25%, with differences under 50% off and 85% right in sign). RPBE met it. Trends between faces are barely tested. No measured case had a halogen, a precursor or a large ligand, or was on Mo or a silicide.", "Against 9 binding energies of H, O and small molecules on Ru, Rh and Ir, derived from measurements, the mean absolute error was 0.33 eV (29% of the mean size) in rev-vdW-DF2, 0.49 (43%) in r²SCAN+rVV10, 0.33 (29%) in optB88-vdW and 0.29 (25%) in RPBE. In rev-vdW-DF2, all of them were too strong. RPBE's error is mostly that of NH₃ and two alkanes, which it binds too weakly or not at all. In rev-vdW-DF2, 7 differences between them of over 0.2 eV (0.61 on average) were 25% off, and 100% had the right sign. So rev-vdW-DF2 missed our pass mark (0.2 eV and 25%, with differences under 50% off and 85% right in sign). Trends between faces are barely tested. No measured case had a halogen, a precursor or a large ligand, or was on Mo or a compound."], "this_network": {"fragments": 152, "steps": {"with a saddle": 262, "with no saddle on their lowest proposed path": 2, "with an estimated top": 3}, "layers": 12}, "how_steps_are_given": "Each functional's list is the reaction energy and the barrier (electronic, in eV), and log10 of the rate constant per second at 200, 300 and 400 °C. All are for the bare face, and count from reactants that lie apart, so crowding changes them. A rate is the constant times each reactant's coverage, and a landing's is for one site at its dose's pressure. The bonds and the prefactor are rev-vdW-DF2's, and the prefactor goes with the electronic barrier at 300 °C. The lists of fastest steps rank only scissions, chosen transfers and desorption, and not additions or most other reverse steps, which may be faster.", "cycle": {"simulation": "rev-vdW-DF2's at 275 °C", "outcome": "self-limited growth", "its last cycle's balance for each Rh atom, to two figures, without traces but with side reactions, which an endless supply of gas can make huge": "Rh(acac)(cod)(g) + 48000 O3(g) + 7.2 H2(g) → Rh(s) + 11 CO2(g) + 2 CO(g) + 72000 O2(g) + 17 H2O(g)", "route": "One closed route along that cycle's net flows, for one unit of Rh. Others run beside it, so its net reaction needn't be the balance. On balance this route takes up no H2.", "net": {"reaction": "Rh(acac)(cod)(g) + 63/2 O3(g) → Rh(s) + 11 CO2(g) + 2 CO(g) + 63/2 O2(g) + 19/2 H2O(g)", "electronic energy, and free energy at 200, 300 and 400 °C with each gas at 1 bar, in eV": {"rev-vdW-DF2": [-103.97, -118.91, -122.09, -125.19], "r²SCAN+rVV10": [-118.54, -133.49, -136.67, -139.77], "optB88-vdW": [-105.57, -120.51, -123.69, -126.8], "RPBE": [-109.01, -123.95, -127.13, -130.24]}, "agreement": "The functionals agree on the sign at 300 °C, where they differ by up to 14.58 eV, or 11% of its mean size.", "by_other_methods": {"about": "Enthalpy at 298 K, partly from measurement. The gases and the solid's free atoms are in each method, in Gaussians, with rev-vdW-DF2's vibrations. The atoms condense by their elements' measured enthalpies of sublimation (CRC Handbook, 2000), and a compound forms from its elements in rev-vdW-DF2. It has no spin–orbit coupling, whose lowering of a heavy atom would put deposition further downhill. No rate or simulation uses it. Against the tabulated enthalpies of 12 reductions of gaseous halides and oxides by H₂, the mean absolute error was 0.46 eV (20% of the mean size) in ωB97M-V, 0.55 (23%) in ωB97M(2) and 0.35 (15%) in CCSD(T). So ωB97M-V missed our pass mark (0.5 eV and 15%). On the 26 reactions by which the slabs' methods were checked, the mean absolute error was 0.72 eV (21% of the mean size) in ωB97M-V, 0.85 (25%) in ωB97M(2) and 0.32 (9.4%) in CCSD(T). On the 3 that burn ligands, the mean absolute error was 1.68 eV (2.7% of the mean size) in ωB97M-V, 1.68 (2.7%) in ωB97M(2) and 0.32 (2.1%) in CCSD(T) (on the 1 that gave a value). No scored case had Rh or Ir.", "enthalpy_at_25_°C_eV": {"CCSD(T)": -117.05, "ωB97M-V": -126.49, "ωB97M(2)": -125.0}}}, "doses": [{"dose": "Rh(acac)(cod)", "sum": "Rh(acac)(cod)(g) → Rh(s) + 2 CCHCHC* + 2 CO(g) + 15/2 H2(g) + 3 C*", "steps": [{"step": "Rh(acac)(cod)(g) → Rh(acac)(cod)*", "rev-vdW-DF2": [-3.51, 0.0, 3.7, 3.6, 3.6], "r²SCAN+rVV10": [-4.26, 0.0, 3.7, 3.6, 3.6], "optB88-vdW": [-3.45, 0.0, 3.7, 3.6, 3.6], "RPBE": [-0.16, 0.0, -0.2, -0.6, -0.8]}, {"step": "Rh(acac)(cod)* → Rh(cyclo[CCH2CH2CHCHCH2CH2CH])(acac)* + H*", "rev-vdW-DF2": [-0.44, 0.27, 11.4, 11.8, 12.0], "r²SCAN+rVV10": [-0.45, 0.3, 11.1, 11.5, 11.8], "optB88-vdW": [-0.32, 0.26, 11.4, 11.8, 12.1], "RPBE": [-0.3, 0.28, 11.3, 11.7, 12.0], "bonds_at_the_saddle": "C–H 1.59 Å", "log10_prefactor": 14.1}, {"step": "Rh(cyclo[CCH2CH2CHCHCH2CH2CH])(acac)* → Rh(acac)* + cyclo[CCH2CH2CHCHCH2CH2CH]*", "rev-vdW-DF2": [-0.37, 0.07, 11.8, 11.9, 12.0], "r²SCAN+rVV10": [-0.42, 0.08, 11.7, 11.9, 12.0], "optB88-vdW": [-0.36, 0.06, 11.9, 12.1, 12.1], "RPBE": [-0.62, 0.04, 12.2, 12.3, 12.3], "bonds_at_the_saddle": "Rh–C 2.47 Å", "log10_prefactor": 12.6}, {"step": "cyclo[CCH2CH2CHCHCH2CH2CH]* → cyclo[CCH2CH2CHCHCHCH2CH]* + H*", "rev-vdW-DF2": [-0.31, 0.43, 9.3, 10.0, 10.4], "r²SCAN+rVV10": [-0.32, 0.47, 9.0, 9.7, 10.2], "optB88-vdW": [-0.29, 0.49, 8.8, 9.5, 10.0], "RPBE": [-0.15, 0.58, 7.8, 8.7, 9.3], "bonds_at_the_saddle": "C–H 1.46 Å", "log10_prefactor": 13.8}, {"step": "cyclo[CCH2CH2CHCHCHCH2CH]* → cyclo[CCCH2CH2CHCHCHCH2]* + H*", "rev-vdW-DF2": [-0.58, 0.37, 10.1, 10.6, 11.0], "r²SCAN+rVV10": [-0.76, 0.28, 11.1, 11.4, 11.7], "optB88-vdW": [-0.51, 0.46, 9.1, 9.8, 10.3], "RPBE": [-0.33, 0.65, 7.1, 8.2, 8.9], "bonds_at_the_saddle": "C–H 1.50 Å", "log10_prefactor": 13.9}, {"step": "cyclo[CCCH2CH2CHCHCHCH2]* → cyclo[CCCH2CH2CCHCHCH2]* + H*", "rev-vdW-DF2": [0.28, 0.83, 6.3, 7.5, 8.3], "r²SCAN+rVV10": [0.26, 0.84, 6.2, 7.5, 8.3], "optB88-vdW": [0.42, 0.99, 4.6, 6.1, 7.2], "RPBE": [0.66, 1.23, 2.1, 4.0, 5.4], "bonds_at_the_saddle": "C–H 1.62 Å", "log10_prefactor": 14.8}, {"step": "cyclo[CCCH2CH2CCHCHCH2]* → cyclo[CCCH2CHCCHCHCH2]* + H*", "rev-vdW-DF2": [-0.13, 0.61, 7.7, 8.7, 9.3], "r²SCAN+rVV10": [-0.19, 0.63, 7.5, 8.5, 9.2], "optB88-vdW": [-0.06, 0.69, 6.9, 8.0, 8.8], "RPBE": [-0.01, 0.71, 6.7, 7.8, 8.6], "bonds_at_the_saddle": "C–H 1.59 Å", "log10_prefactor": 14.1}, {"step": "Rh(acac)* → Rh* + acac*", "rev-vdW-DF2": [0.02, 0.54, 7.6, 8.5, 9.2], "r²SCAN+rVV10": [0.03, 0.55, 7.5, 8.5, 9.1], "optB88-vdW": [0.01, 0.52, 7.8, 8.8, 9.4], "RPBE": [-0.06, 0.63, 6.6, 7.7, 8.5], "bonds_at_the_saddle": "Rh–O 2.38 Å", "log10_prefactor": 13.3}, {"step": "cyclo[CCCH2CHCCHCHCH2]* → cyclo[CCCH2CHCCCHCH2]* + H*", "rev-vdW-DF2": [-0.33, 0.27, 10.9, 11.3, 11.6], "r²SCAN+rVV10": [-0.38, 0.26, 11.0, 11.4, 11.6], "optB88-vdW": [-0.3, 0.31, 10.5, 11.0, 11.3], "RPBE": [-0.32, 0.29, 10.7, 11.1, 11.4], "bonds_at_the_saddle": "C–H 1.58 Å", "log10_prefactor": 13.7}, {"step": "cyclo[CCCH2CHCCCHCH2]* → CCHCH2CCCH2CHC*", "rev-vdW-DF2": [-0.37, 0.92, 4.0, 5.6, 6.8], "r²SCAN+rVV10": [-0.47, 0.91, 4.1, 5.7, 6.9], "optB88-vdW": [-0.29, 0.95, 3.6, 5.4, 6.6], "RPBE": [-0.28, 0.92, 3.9, 5.6, 6.8], "bonds_at_the_saddle": "C–C 1.94 Å", "log10_prefactor": 13.7}, {"step": "acac* → CH3C(O)CHC(CH2)O* + H*", "rev-vdW-DF2": [-0.22, 0.56, 7.7, 8.5, 9.0], "r²SCAN+rVV10": [-0.31, 0.52, 8.1, 8.8, 9.3], "optB88-vdW": [-0.15, 0.68, 6.4, 7.4, 8.2], "RPBE": [0.04, 0.82, 4.9, 6.2, 7.1], "bonds_at_the_saddle": "C–H 1.45 Å", "log10_prefactor": 13.4}, {"step": "CH3C(O)CHC(CH2)O* → CH2C(O)CHC(CH2)O* + H*", "rev-vdW-DF2": [-0.23, 0.53, 8.3, 9.0, 9.6], "r²SCAN+rVV10": [-0.37, 0.48, 8.8, 9.4, 9.9], "optB88-vdW": [-0.19, 0.59, 7.7, 8.5, 9.2], "RPBE": [0.18, 0.84, 5.0, 6.4, 7.3], "bonds_at_the_saddle": "C–H 1.42 Å", "log10_prefactor": 13.7}, {"step": "CH2C(O)CHC(CH2)O* → CH2C(O)CHC(CH)O* + H*", "rev-vdW-DF2": [-0.08, 0.58, 8.1, 9.0, 9.6], "r²SCAN+rVV10": [-0.18, 0.55, 8.4, 9.3, 9.8], "optB88-vdW": [0.03, 0.69, 6.9, 8.0, 8.8], "RPBE": [0.11, 0.78, 6.0, 7.3, 8.1], "bonds_at_the_saddle": "C–H 1.61 Å", "log10_prefactor": 14.1}, {"step": "CCHCH2CCCH2CHC* → CCHCH2CCCHCHC* + H*", "rev-vdW-DF2": [-0.51, 0.56, 8.4, 9.3, 9.9], "r²SCAN+rVV10": [-0.62, 0.53, 8.8, 9.6, 10.1], "optB88-vdW": [-0.47, 0.63, 7.6, 8.6, 9.3], "RPBE": [-0.52, 0.56, 8.4, 9.3, 9.9], "bonds_at_the_saddle": "C–H 1.52 Å", "log10_prefactor": 14.2}, {"step": "CH2C(O)CHC(CH)O* → CH2C(O)CHC(C)O* + H*", "rev-vdW-DF2": [-0.25, 0.59, 8.3, 9.2, 9.8], "r²SCAN+rVV10": [-0.29, 0.62, 8.0, 9.0, 9.6], "optB88-vdW": [-0.18, 0.69, 7.2, 8.3, 9.1], "RPBE": [-0.32, 0.57, 8.6, 9.4, 10.0], "bonds_at_the_saddle": "C–H 1.46 Å", "log10_prefactor": 14.4}, {"step": "CCHCH2CCCHCHC* → CCH2CHC* + CCHCHC*", "rev-vdW-DF2": [-0.07, 1.6, -3.7, -0.7, 1.4], "r²SCAN+rVV10": [-0.24, 1.55, -3.2, -0.3, 1.7], "optB88-vdW": [0.0, 1.69, -4.6, -1.5, 0.7], "RPBE": [-0.09, 1.65, -4.2, -1.1, 1.0], "bonds_at_the_saddle": "C–C 1.97 Å", "log10_prefactor": 13.4}, {"step": "CH2C(O)CHC(C)O* → CHC(O)CHC(C)O* + H*", "rev-vdW-DF2": [0.17, 0.86, 5.3, 6.6, 7.6], "r²SCAN+rVV10": [0.09, 0.85, 5.4, 6.7, 7.7], "optB88-vdW": [0.29, 0.99, 4.0, 5.6, 6.7], "RPBE": [0.39, 1.09, 2.9, 4.7, 6.0], "bonds_at_the_saddle": "C–H 1.61 Å", "log10_prefactor": 14.2}, {"step": "CHC(O)CHC(C)O* → CC(O)CHC(C)O* + H*", "rev-vdW-DF2": [-0.59, 0.54, 9.0, 9.8, 10.4], "r²SCAN+rVV10": [-0.66, 0.52, 9.1, 9.9, 10.4], "optB88-vdW": [-0.49, 0.62, 8.1, 9.0, 9.7], "RPBE": [-0.63, 0.51, 9.3, 10.0, 10.6], "bonds_at_the_saddle": "C–H 1.53 Å", "log10_prefactor": 14.5}, {"step": "CC(O)CHC(C)O* → CHC(C)O* + CCO*", "rev-vdW-DF2": [0.15, 1.38, 0.2, 2.7, 4.5], "r²SCAN+rVV10": [0.2, 1.6, -2.2, 0.8, 2.8], "optB88-vdW": [0.11, 1.29, 1.1, 3.5, 5.1], "RPBE": [-0.28, 1.0, 4.3, 6.1, 7.3], "bonds_at_the_saddle": "C–C 1.95 Å", "log10_prefactor": 14.8}, {"step": "CCH2CHC* → CCHCHC* + H*", "rev-vdW-DF2": [-0.33, 0.63, 8.0, 8.9, 9.6], "r²SCAN+rVV10": [-0.41, 0.62, 8.1, 9.0, 9.6], "optB88-vdW": [-0.25, 0.74, 6.9, 8.0, 8.7], "RPBE": [-0.19, 0.75, 6.7, 7.8, 8.6], "bonds_at_the_saddle": "C–H 1.41 Å", "log10_prefactor": 14.4}, {"step": "CHC(C)O* → CCO* + CH*", "rev-vdW-DF2": [-0.44, 0.91, 4.3, 5.9, 7.1], "r²SCAN+rVV10": [-0.55, 0.96, 3.8, 5.5, 6.7], "optB88-vdW": [-0.31, 1.03, 3.0, 4.9, 6.2], "RPBE": [-0.28, 1.11, 2.2, 4.2, 5.6], "bonds_at_the_saddle": "C–C 1.88 Å", "log10_prefactor": 13.9}, {"step": "CCO* → CO* + C*", "times": "2", "rev-vdW-DF2": [-0.96, 0.45, 8.7, 9.5, 10.1], "r²SCAN+rVV10": [-1.08, 0.47, 8.5, 9.4, 10.0], "optB88-vdW": [-0.93, 0.45, 8.7, 9.5, 10.1], "RPBE": [-1.0, 0.44, 8.8, 9.6, 10.2], "bonds_at_the_saddle": "C–C 1.90 Å", "log10_prefactor": 13.5}, {"step": "CO* → CO(g)", "times": "2", "rev-vdW-DF2": [2.17, 2.17, -6.7, -2.8, -0.1], "r²SCAN+rVV10": [2.37, 2.37, -8.8, -4.5, -1.6], "optB88-vdW": [2.11, 2.11, -6.1, -2.3, 0.3], "RPBE": [1.76, 1.76, -2.3, 0.9, 3.0], "log10_prefactor": 16.3}, {"step": "CH* → C* + H*", "rev-vdW-DF2": [-0.16, 0.72, 6.8, 7.9, 8.7], "r²SCAN+rVV10": [-0.24, 0.72, 6.8, 7.9, 8.7], "optB88-vdW": [-0.09, 0.81, 5.8, 7.1, 8.0], "RPBE": [-0.11, 0.77, 6.2, 7.5, 8.3], "bonds_at_the_saddle": "C–H 1.37 Å", "log10_prefactor": 14.2}, {"step": "2 H* → H2*, with no saddle by assumption", "times": "15/2", "note": "Many starts of H2* fell apart as they relaxed on the learned potential PET-MAD, so the simulation lets it split and rejoin with no saddle, beside any path that has one. DFT didn't test that.", "reaction_energy_eV": {"rev-vdW-DF2": 0.54, "r²SCAN+rVV10": 0.6, "optB88-vdW": 0.52, "RPBE": 0.48}}, {"step": "H2* → H2(g)", "times": "15/2", "rev-vdW-DF2": [0.59, 0.59, 8.3, 9.3, 10.0], "r²SCAN+rVV10": [0.75, 0.75, 6.5, 7.8, 8.7], "optB88-vdW": [0.52, 0.52, 9.0, 9.8, 10.4], "RPBE": [0.38, 0.38, 10.5, 11.1, 11.5], "log10_prefactor": 14.4}, {"step": "Rh* → Rh(s)", "reaction_energy_eV": {"rev-vdW-DF2": -0.4, "r²SCAN+rVV10": -0.39, "optB88-vdW": -0.38, "RPBE": -0.34}}]}, {"dose": "O3", "sum": "2 CCHCHC* + 63/2 O3(g) + 3 C* → 11 CO2(g) + 63/2 O2(g) + 2 H2O(g) + 15/2 O*", "steps": [{"step": "O3(g) → O3*", "times": "63/2", "rev-vdW-DF2": [-3.05, 0.0, 5.1, 5.0, 5.0], "r²SCAN+rVV10": [-3.37, 0.0, 5.1, 5.0, 5.0], "optB88-vdW": [-3.12, 0.0, 5.1, 5.0, 5.0], "RPBE": [-2.37, 0.0, 5.1, 5.0, 5.0]}, {"step": "O3* → O2* + O*, with no saddle by assumption", "times": "63/2", "note": "Many starts of O3* fell apart as they relaxed on the learned potential PET-MAD, so the simulation lets it split and rejoin with no saddle, beside any path that has one. DFT didn't test that.", "reaction_energy_eV": {"rev-vdW-DF2": -2.81, "r²SCAN+rVV10": -2.96, "optB88-vdW": -2.83, "RPBE": -2.73}}, {"step": "CCHCHC* + O* → CCHCHCO*", "times": "2", "rev-vdW-DF2": [0.19, 1.17, 0.2, 2.3, 3.9], "r²SCAN+rVV10": [0.28, 1.21, -0.2, 2.1, 3.6], "optB88-vdW": [0.14, 1.19, 0.0, 2.2, 3.8], "RPBE": [0.21, 1.35, -1.7, 0.8, 2.6], "bonds_at_the_saddle": "C–O 1.86 Å", "log10_prefactor": 12.7}, {"step": "CCHCHCO* → CHCHC* + CO*", "times": "2", "rev-vdW-DF2": [-1.01, 0.23, 11.3, 11.8, 12.1], "r²SCAN+rVV10": [-1.1, 0.21, 11.5, 11.9, 12.2], "optB88-vdW": [-1.05, 0.22, 11.4, 11.8, 12.2], "RPBE": [-1.38, 0.0, 13.0, 13.1, 13.1], "bonds_at_the_saddle": "C–C 1.77 Å", "log10_prefactor": 13.8}, {"step": "CHCHC* + O* → CHCHCO*", "times": "2", "rev-vdW-DF2": [0.47, 1.35, -1.5, 0.9, 2.7], "r²SCAN+rVV10": [0.49, 1.38, -1.9, 0.7, 2.5], "optB88-vdW": [0.41, 1.37, -1.8, 0.7, 2.5], "RPBE": [0.44, 1.55, -3.6, -0.8, 1.2], "bonds_at_the_saddle": "C–O 1.95 Å", "log10_prefactor": 12.8}, {"step": "CHCHCO* → C2H2* + CO*", "times": "2", "rev-vdW-DF2": [-1.02, 0.44, 9.1, 9.8, 10.4], "r²SCAN+rVV10": [-1.07, 0.43, 9.2, 9.9, 10.5], "optB88-vdW": [-0.97, 0.51, 8.3, 9.2, 9.9], "RPBE": [-1.09, 0.49, 8.6, 9.4, 10.0], "bonds_at_the_saddle": "C–C 1.77 Å", "log10_prefactor": 13.7}, {"step": "C2H2* → CHC* + H*", "times": "2", "rev-vdW-DF2": [-0.43, 0.21, 12.4, 12.6, 12.7], "r²SCAN+rVV10": [-0.5, 0.18, 12.7, 12.8, 12.9], "optB88-vdW": [-0.37, 0.28, 11.5, 11.9, 12.1], "RPBE": [-0.44, 0.2, 12.4, 12.6, 12.7], "bonds_at_the_saddle": "C–H 1.55 Å", "log10_prefactor": 14.4}, {"step": "CHC* + O* → CHCO*", "times": "2", "rev-vdW-DF2": [0.33, 1.75, -5.6, -2.4, -0.1], "r²SCAN+rVV10": [0.32, 1.8, -6.2, -2.8, -0.5], "optB88-vdW": [0.32, 1.77, -5.8, -2.5, -0.2], "RPBE": [0.39, 1.92, -7.5, -3.9, -1.4], "bonds_at_the_saddle": "C–O 1.99 Å", "log10_prefactor": 13.0}, {"step": "CHCO* → CO* + CH*", "times": "2", "rev-vdW-DF2": [-0.8, 0.64, 7.1, 8.3, 9.1], "r²SCAN+rVV10": [-0.82, 0.8, 5.5, 6.9, 8.0], "optB88-vdW": [-0.8, 0.64, 7.1, 8.3, 9.1], "RPBE": [-1.05, 0.3, 10.8, 11.3, 11.7], "bonds_at_the_saddle": "C–C 1.64 Å", "log10_prefactor": 13.9}, {"step": "O2* → O2(g)", "times": "63/2", "rev-vdW-DF2": [2.22, 2.22, -6.6, -2.6, 0.2], "r²SCAN+rVV10": [2.15, 2.15, -5.9, -2.0, 0.7], "optB88-vdW": [2.24, 2.24, -6.9, -2.8, 0.0], "RPBE": [1.64, 1.64, -0.4, 2.5, 4.5], "log10_prefactor": 16.9}, {"step": "CH* + O* → HCO*", "times": "2", "rev-vdW-DF2": [0.38, 1.07, 1.2, 3.2, 4.6], "r²SCAN+rVV10": [0.35, 1.11, 0.8, 2.8, 4.3], "optB88-vdW": [0.37, 1.05, 1.4, 3.3, 4.7], "RPBE": [0.5, 1.2, -0.2, 2.0, 3.6], "bonds_at_the_saddle": "C–O 1.87 Å", "log10_prefactor": 12.6}, {"step": "HCO* → CO* + H*", "times": "2", "rev-vdW-DF2": [-0.99, 0.09, 13.0, 13.1, 13.1], "r²SCAN+rVV10": [-0.93, 0.09, 13.0, 13.1, 13.1], "optB88-vdW": [-1.05, 0.11, 12.9, 13.0, 13.1], "RPBE": [-1.36, 0.05, 13.0, 13.1, 13.1], "bonds_at_the_saddle": "C–H 1.42 Å", "log10_prefactor": 13.9}, {"step": "C* + O* → CO*", "times": "3", "rev-vdW-DF2": [-0.45, 1.25, -0.7, 1.6, 3.3], "r²SCAN+rVV10": [-0.34, 1.33, -1.5, 1.0, 2.7], "optB88-vdW": [-0.59, 1.19, 0.0, 2.2, 3.7], "RPBE": [-0.75, 1.32, -1.4, 1.0, 2.8], "bonds_at_the_saddle": "C–O 2.04 Å", "log10_prefactor": 12.7}, {"step": "CO* + O* → CO2*", "times": "11", "rev-vdW-DF2": [0.62, 1.23, -1.0, 1.3, 2.9], "r²SCAN+rVV10": [0.47, 1.14, -0.1, 2.0, 3.5], "optB88-vdW": [0.7, 1.29, -1.7, 0.7, 2.4], "RPBE": [1.05, 1.63, -5.2, -2.2, -0.1], "bonds_at_the_saddle": "C–O 1.89 Å", "log10_prefactor": 12.1}, {"step": "CO2* → CO2(g)", "times": "11", "rev-vdW-DF2": [0.69, 0.69, 9.2, 10.5, 11.4], "r²SCAN+rVV10": [1.05, 1.05, 5.5, 7.4, 8.7], "optB88-vdW": [0.61, 0.61, 10.0, 11.2, 11.9], "RPBE": [-0.37, 0.0, 13.0, 13.1, 13.1], "log10_prefactor": 16.6}, {"step": "H* + O* → OH*", "times": "2", "rev-vdW-DF2": [-0.11, 0.82, 5.0, 6.4, 7.4], "r²SCAN+rVV10": [-0.13, 0.86, 4.5, 6.1, 7.1], "optB88-vdW": [-0.13, 0.88, 4.3, 5.9, 7.0], "RPBE": [-0.14, 0.95, 3.6, 5.3, 6.5], "bonds_at_the_saddle": "O–H 1.46 Å", "log10_prefactor": 13.6}, {"step": "OH* + H* → H2O*", "times": "2", "rev-vdW-DF2": [0.49, 1.13, 2.1, 4.1, 5.5], "r²SCAN+rVV10": [0.58, 1.23, 1.0, 3.2, 4.7], "optB88-vdW": [0.49, 1.18, 1.5, 3.6, 5.1], "RPBE": [0.4, 1.26, 0.7, 2.9, 4.5], "bonds_at_the_saddle": "O–H 1.38 Å", "log10_prefactor": 14.0}, {"step": "H2O* → H2O(g)", "times": "2", "rev-vdW-DF2": [0.65, 0.65, 8.3, 9.4, 10.0], "r²SCAN+rVV10": [0.8, 0.8, 6.8, 8.1, 8.9], "optB88-vdW": [0.65, 0.65, 8.3, 9.3, 10.0], "RPBE": [0.23, 0.23, 12.8, 13.0, 13.1], "log10_prefactor": 15.1}]}, {"dose": "H2", "sum": "15/2 H2(g) + 15/2 O* → 15/2 H2O(g)", "steps": [{"step": "H2(g) → H2*", "times": "15/2", "rev-vdW-DF2": [-0.59, 0.0, 5.8, 5.7, 5.7], "r²SCAN+rVV10": [-0.75, 0.0, 5.8, 5.7, 5.7], "optB88-vdW": [-0.52, 0.0, 5.8, 5.7, 5.7], "RPBE": [-0.38, 0.0, 5.8, 5.7, 5.7]}, {"step": "H2* → 2 H*, with no saddle by assumption", "times": "15/2", "note": "Many starts of H2* fell apart as they relaxed on the learned potential PET-MAD, so the simulation lets it split and rejoin with no saddle, beside any path that has one. DFT didn't test that.", "reaction_energy_eV": {"rev-vdW-DF2": -0.54, "r²SCAN+rVV10": -0.6, "optB88-vdW": -0.52, "RPBE": -0.48}}, {"step": "H* + O* → OH*", "times": "15", "values": "as above"}, {"step": "2 OH* → H2O* + O*", "times": "15/2", "rev-vdW-DF2": [0.6, 0.68, 6.3, 7.4, 8.1], "r²SCAN+rVV10": [0.72, 0.75, 5.6, 6.7, 7.6], "optB88-vdW": [0.62, 0.68, 6.3, 7.3, 8.1], "RPBE": [0.54, 0.8, 5.0, 6.3, 7.2], "bonds_at_the_saddle": "O–H 1.30 Å, H–O 1.16 Å", "log10_prefactor": 13.3}, {"step": "H2O* → H2O(g)", "times": "15/2", "values": "as above"}]}]}, "competing_reactions": {"fastest_steps_of_each_reactant_and_ligand": {"Rh(acac)(cod)*": [{"step": "Rh(acac)(cod)* → Rh(cyclo[CCH2CH2CHCHCH2CH2CH])(acac)* + H*", "values": "as above"}, {"step": "Rh(acac)(cod)* → Rh(cyclo[CH2CH2CHCHCH2CHCHCH])(acac)* + H*", "rev-vdW-DF2": [-0.77, 0.4, 10.0, 10.5, 10.9], "r²SCAN+rVV10": [-0.81, 0.38, 10.2, 10.7, 11.1], "optB88-vdW": [-0.8, 0.51, 8.9, 9.6, 10.2], "RPBE": [-0.84, 0.5, 8.9, 9.7, 10.2], "bonds_at_the_saddle": "C–H 1.46 Å", "log10_prefactor": 14.1}, {"step": "Rh(acac)(cod)* → Rh(cod)* + acac*", "rev-vdW-DF2": [-0.76, 0.23, 9.9, 10.3, 10.6], "r²SCAN+rVV10": [-0.7, 0.29, 9.2, 9.7, 10.1], "optB88-vdW": [-0.8, 0.22, 10.0, 10.4, 10.7], "RPBE": [-1.26, 0.25, 9.7, 10.1, 10.5], "bonds_at_the_saddle": "Rh–O 3.16 Å", "log10_prefactor": 12.3}, {"step": "Rh(acac)(cod)* → Rh(acac)(cod)(g)", "rev-vdW-DF2": [3.51, 3.51, -18.9, -12.2, -7.6], "r²SCAN+rVV10": [4.26, 4.26, -26.8, -18.8, -13.2], "optB88-vdW": [3.45, 3.45, -18.3, -11.7, -7.2], "RPBE": [0.16, 0.16, 13.0, 13.1, 13.1], "log10_prefactor": 18.6}], "O3*": [{"step": "O3* → O2* + O*", "note": "Its lowest proposed path had no saddle. Any further barrier is the height of a pose on that path over the lowest one.", "rev-vdW-DF2": [-2.81, 0.03, 11.3, 11.3, 11.4], "r²SCAN+rVV10": [-2.96, 0.0, 13.0, 13.1, 12.9], "optB88-vdW": [-2.83, 0.03, 11.2, 11.3, 11.3], "RPBE": [-2.73, 0.51, 6.2, 7.2, 7.8], "log10_prefactor": 11.6}, {"step": "O3* → O3(g)", "rev-vdW-DF2": [3.05, 3.05, -16.2, -10.7, -6.8], "r²SCAN+rVV10": [3.37, 3.37, -19.6, -13.5, -9.2], "optB88-vdW": [3.12, 3.12, -17.0, -11.4, -7.4], "RPBE": [2.37, 2.37, -9.0, -4.7, -1.8], "log10_prefactor": 16.1}], "H2*": [{"step": "H2* → 2 H*", "rev-vdW-DF2": [-0.54, 0.01, 13.0, 13.1, 13.1], "r²SCAN+rVV10": [-0.6, 0.0, 13.0, 13.1, 13.1], "optB88-vdW": [-0.52, 0.03, 13.0, 13.1, 13.1], "RPBE": [-0.48, 0.02, 13.0, 13.1, 13.1], "bonds_at_the_saddle": "H–H 1.06 Å", "log10_prefactor": 13.2}, {"step": "H2* → H2(g)", "values": "as above"}], "acac*": [{"step": "acac* → CH3C(O)CHC(CH2)O* + H*", "values": "as above"}, {"step": "acac* + O* → CH3C(O)CHC(CH2)O* + OH*", "rev-vdW-DF2": [-0.33, 0.9, 3.1, 4.5, 5.5], "r²SCAN+rVV10": [-0.44, 0.91, 3.0, 4.4, 5.5], "optB88-vdW": [-0.28, 0.94, 2.7, 4.2, 5.2], "RPBE": [-0.1, 1.2, -0.2, 1.8, 3.3], "bonds_at_the_saddle": "C–H 1.47 Å, H–O 1.16 Å", "log10_prefactor": 12.4}], "cod*": [{"step": "cod* → cyclo[CH2CH2CHCHCH2CHCHCH]* + H*", "rev-vdW-DF2": [-0.4, 0.34, 10.2, 10.6, 10.9], "r²SCAN+rVV10": [-0.5, 0.29, 10.7, 11.0, 11.2], "optB88-vdW": [-0.35, 0.43, 9.2, 9.8, 10.2], "RPBE": [-0.14, 0.59, 7.5, 8.4, 9.0], "bonds_at_the_saddle": "C–H 1.37 Å", "log10_prefactor": 13.6}, {"step": "cod* → cyclo[CCH2CH2CHCHCH2CH2CH]* + H*", "rev-vdW-DF2": [-0.22, 0.4, 9.7, 10.2, 10.6], "r²SCAN+rVV10": [-0.31, 0.39, 9.8, 10.3, 10.6], "optB88-vdW": [-0.05, 0.56, 8.0, 8.8, 9.4], "RPBE": [0.02, 0.67, 6.9, 7.8, 8.5], "bonds_at_the_saddle": "C–H 1.57 Å", "log10_prefactor": 13.8}, {"step": "cod* + O* → cyclo[CCH2CH2CHCHCH2CH2CH]* + OH*", "rev-vdW-DF2": [-0.33, 1.13, 2.6, 4.4, 5.7], "r²SCAN+rVV10": [-0.44, 1.17, 2.2, 4.1, 5.4], "optB88-vdW": [-0.19, 1.2, 1.9, 3.8, 5.2], "RPBE": [-0.12, 1.48, -1.0, 1.4, 3.1], "bonds_at_the_saddle": "C–H 1.44 Å, H–O 1.25 Å", "log10_prefactor": 14.4}, {"step": "cod* → cod(g)", "rev-vdW-DF2": [2.73, 2.73, -10.5, -5.5, -2.0], "r²SCAN+rVV10": [3.17, 3.17, -15.2, -9.4, -5.3], "optB88-vdW": [2.69, 2.69, -10.1, -5.2, -1.7], "RPBE": [0.95, 0.95, 8.3, 10.1, 11.2], "log10_prefactor": 18.5}]}, "the_precursor_alone": {"about": "One dose and purge of the precursor on the clean face at 400 °C, in rev-vdW-DF2's simulation.", "gases_given_off_less_taken_up_per_nm2": {"H2(g)": 12, "CO(g)": 2.9, "Rh(acac)(cod)(g)": -1.4}, "left_on_each_nm2": {"CCHCC*": 2.7, "CCHC*": 1.1, "C*": 0.86, "C2*": 0.26, "CCHCHC*": 0.12}, "one_of_its_routes": "Rh(acac)(cod)(g) → Rh(s) + 2 CCHCC* + 2 CO(g) + 17/2 H2(g) + 3 C*", "steps": [{"step": "Rh(acac)(cod)(g) → Rh(acac)(cod)*", "values": "as above"}, {"step": "Rh(acac)(cod)* → Rh(cyclo[CCH2CH2CHCHCH2CH2CH])(acac)* + H*", "values": "as above"}, {"step": "Rh(cyclo[CCH2CH2CHCHCH2CH2CH])(acac)* → Rh(acac)* + cyclo[CCH2CH2CHCHCH2CH2CH]*", "values": "as above"}, {"step": "cyclo[CCH2CH2CHCHCH2CH2CH]* → cyclo[CCH2CH2CHCHCHCH2CH]* + H*", "values": "as above"}, {"step": "cyclo[CCH2CH2CHCHCHCH2CH]* → cyclo[CCCH2CH2CHCHCHCH2]* + H*", "values": "as above"}, {"step": "cyclo[CCCH2CH2CHCHCHCH2]* → cyclo[CCCH2CH2CCHCHCH2]* + H*", "values": "as above"}, {"step": "cyclo[CCCH2CH2CCHCHCH2]* → cyclo[CCCH2CHCCHCHCH2]* + H*", "values": "as above"}, {"step": "Rh(acac)* → Rh(CH3C(O)CHC(CH2)O)* + H*", "rev-vdW-DF2": [-0.56, 0.42, 9.5, 10.0, 10.4], "r²SCAN+rVV10": [-0.66, 0.42, 9.6, 10.1, 10.5], "optB88-vdW": [-0.5, 0.51, 8.6, 9.3, 9.8], "RPBE": [-0.29, 0.55, 8.2, 9.0, 9.5], "bonds_at_the_saddle": "C–H 1.44 Å", "log10_prefactor": 13.8}, {"step": "Rh(CH3C(O)CHC(CH2)O)* → Rh* + CH3C(O)CHC(CH2)O*", "rev-vdW-DF2": [0.36, 1.07, 2.0, 4.0, 5.3], "r²SCAN+rVV10": [0.38, 1.02, 2.5, 4.3, 5.7], "optB88-vdW": [0.37, 1.06, 2.1, 4.0, 5.4], "RPBE": [0.27, 1.01, 2.6, 4.5, 5.8], "bonds_at_the_saddle": "Rh–O 3.00 Å", "log10_prefactor": 13.3}, {"step": "cyclo[CCCH2CHCCHCHCH2]* → cyclo[CCCH2CHCCCHCH2]* + H*", "values": "as above"}, {"step": "cyclo[CCCH2CHCCCHCH2]* → CCHCH2CCCH2CHC*", "values": "as above"}, {"step": "CH3C(O)CHC(CH2)O* → CH2C(O)CHC(CH2)O* + H*", "values": "as above"}, {"step": "CH2C(O)CHC(CH2)O* → CH2C(O)CHC(CH)O* + H*", "values": "as above"}, {"step": "CCHCH2CCCH2CHC* → CCHCH2CCCHCHC* + H*", "values": "as above"}, {"step": "CH2C(O)CHC(CH)O* → CH2C(O)CHC(C)O* + H*", "values": "as above"}, {"step": "CCHCH2CCCHCHC* → CCH2CHC* + CCHCHC*", "values": "as above"}, {"step": "CH2C(O)CHC(C)O* → CHC(O)CHC(C)O* + H*", "values": "as above"}, {"step": "CHC(O)CHC(C)O* → CC(O)CHC(C)O* + H*", "values": "as above"}, {"step": "CC(O)CHC(C)O* → CHC(C)O* + CCO*", "values": "as above"}, {"step": "CCH2CHC* → CCHCHC* + H*", "values": "as above"}, {"step": "CHC(C)O* → CCO* + CH*", "values": "as above"}, {"step": "CCHCHC* → CCHCC* + H*", "times": "2", "rev-vdW-DF2": [0.57, 1.16, 3.1, 5.0, 6.3], "r²SCAN+rVV10": [0.58, 1.22, 2.5, 4.5, 5.9], "optB88-vdW": [0.7, 1.3, 1.6, 3.7, 5.2], "RPBE": [0.71, 1.31, 1.5, 3.6, 5.2], "bonds_at_the_saddle": "C–H 1.64 Å", "log10_prefactor": 15.2}, {"step": "CCO* → CO* + C*", "times": "2", "values": "as above"}, {"step": "CO* → CO(g)", "times": "2", "values": "as above"}, {"step": "CH* → C* + H*", "values": "as above"}, {"step": "2 H* → H2*, with no saddle by assumption", "times": "17/2", "values": "as above"}, {"step": "H2* → H2(g)", "times": "17/2", "values": "as above"}, {"step": "Rh* → Rh(s)", "values": "as above"}]}, "by_thermodynamics": {"about": "Each reactant's most favourable overall reaction by itself or with the film, whatever its rate, among the calculated solids and this network's gases, by rev-vdW-DF2's free energy at 300 °C.", "Rh(acac)(cod)": {"reaction": "Rh(acac)(cod)(g) → Rh(s) + 29/4 C(s) + CO2(g) + 19/4 CH4(g)", "electronic energy, and free energy at 200, 300 and 400 °C with each gas at 1 bar, in eV": {"rev-vdW-DF2": [-4.42, -7.87, -8.51, -9.13], "r²SCAN+rVV10": [-4.42, -7.87, -8.51, -9.14], "optB88-vdW": [-4.48, -7.93, -8.57, -9.19], "RPBE": [-4.36, -7.81, -8.45, -9.07]}, "agreement": "The functionals agree on the sign at 300 °C, where they differ by up to 0.12 eV, or 1% of its mean size."}, "O3": {"reaction": "3/2 Rh(s) + O3(g) → 3/2 RhO2(s)", "electronic energy, and free energy at 200, 300 and 400 °C with each gas at 1 bar, in eV": {"rev-vdW-DF2": [-5.55, -4.43, -4.21, -3.99], "r²SCAN+rVV10": [-6.35, -5.22, -5.01, -4.79], "optB88-vdW": [-5.94, -4.82, -4.6, -4.38], "RPBE": [-4.22, -3.1, -2.88, -2.67]}, "agreement": "The functionals agree on the sign at 300 °C, where they differ by up to 2.13 eV, or 51% of its mean size."}, "H2": "none"}, "decomposition_in_the_gas": {"method": "Single points in Gaussian bases in our DFT code, on PBE0-D3(BJ) structures, for the single steps that a search with the learned potential OrbMol-v2 found likeliest. Saddles have transition-state theory's rates, and bonds that break without one a ceiling, from rejoining at every collision. The rates are for 10 Pa of the vapour in 100 Pa of N2, and are forward ones alone, so less is lost where the products rejoin. Surfaces, chains and routes of several steps aren't counted, and can be far faster. Against 5 measured rates of silanes' and aluminium alkyls' eliminations at high pressure, the rates were off by a mean factor of 18.1 in ωB97M-V, 19.8 in PBE0-D3(BJ) and 86.0 in r²SCAN-D4. As free-energy barriers, in ωB97M-V, 8 differences between them of over 0.2 eV (0.68 on average) were 29% off, and 100% had the right sign. So ωB97M-V missed our pass mark (tenfold, with differences under 50% off and 85% right in sign). No transition metal's rate was checked, nor the slowing at low pressure. These rates aren't in the simulation.", "Rh(acac)(cod)": {"fastest_at_400_°C": "Rh(acac)(cod) → Rh(CH3)(cod) + CH3C(O)CHCO", "doubts": ["A cyclic diene can pass its hydrogens to the metal and on to another ligand, or lose them as H2, in several steps, which the total lacks."], "log10 of a ceiling on the calculated channels' forward rate per second at 200, 300 and 400 °C": {"ωB97M-V": [-12.1, -6.2, -2.0], "PBE0-D3(BJ)": [-12.2, -6.2, -2.1], "r²SCAN-D4": [-12.0, -6.1, -1.9], "ωB97M(2)": [-13.1, -7.0, -2.7], "CCSD(T)": [-12.6, -6.6, -2.4]}}, "O3": {"fastest_at_400_°C": "O3 → O2 + O", "log10 of a ceiling on the calculated channels' forward rate per second at 200, 300 and 400 °C": {"ωB97M-V": [0.5, 1.8, 2.7], "PBE0-D3(BJ)": [0.5, 1.8, 2.7], "r²SCAN-D4": [-1.4, 0.2, 1.4], "ωB97M(2)": [0.3, 1.6, 2.5], "CCSD(T)": [-1.6, 0.1, 1.3]}}, "H2": {"fastest_at_400_°C": "H2 → 2 H", "log10 of a ceiling on the calculated channels' forward rate per second at 200, 300 and 400 °C": {"ωB97M-V": [-39.8, -31.6, -25.8], "PBE0-D3(BJ)": [-38.0, -30.1, -24.5], "r²SCAN-D4": [-39.4, -31.3, -25.6], "ωB97M(2)": [-39.8, -31.6, -25.8], "CCSD(T)": [-40.2, -31.9, -26.1]}}}}, "simulated_growth": {"about": "Simulated every 25 °C. Growth is the metal's atoms a nm² in the last cycle, and counts from 0.15. It's unlimited, as in chemical vapour deposition, if it's over 30 or if a dose of the precursor by itself still deposits over a quarter as much after 200 to 1,900 s of it, on the shared steps, which lack any traps or routes that this cycle's add. That deposit may then still be changing, by tenfold or more. What one reactant deposits otherwise is named at about that share, and etching is a net loss of the metal. Such rates assume an endless supply of gas. Self-limited growth needn't be saturated, since the cycle may clear the residues that stop a reactant by itself. A window is where growth is self-limited, the metal's share of the deposit is within 9 at.% of the film's, the precursor doesn't go on depositing with its residues, and no foreign solid is named. One is named only if it's favoured at the end of every dose (in unlimited growth, of the precursor's), among the elements and the incomplete set of compounds, nearly all binary, that were calculated. The face also has to hold over one atom a nm² of each of its foreign elements, even if only in whole ligands, so a solid may be favoured within a window too. Of several, the one that gains most for each of its atoms is named, though another may be more stable. All four functionals put every checked deposition from a halide, a carbonyl or RuO4 too far uphill, by about half of its enthalpy's mean size, so a lack of growth, or etching, may be false even where they agree.", "doubt": "In the model all sites are alike, and each fragment and top has the best place that was found, so on this face every site can act as the step's edge, and the terraces have no paths of their own. As the precursor lands, a ligand already lets go of much of its hold on the metal, so its binding includes that, and its first barriers aren't those of the whole molecule. Whether a search finds such a form is partly chance, and can make similar precursors' binding differ by over 2 eV. The precursor's carbon has no sink in the model's main runs, so any that stays shuts the face, and limits the growth by assumption. A lack of deposition by the precursor alone, or a window's upper end, is therefore no sign that it's stable. In the other limit, if its carbon can also become graphite with no barrier, which may be too easy, the precursor alone first goes on depositing at 275 °C in rev-vdW-DF2. Only bare C atoms and chains become graphite, so any other fragments can jam the face, and delay that by over 100 K. RhO2 leaves as fast as its vapour pressure in the model allows at 375 to 650 °C in RPBE. That rate is an upper bound, and the pressure can be several powers of ten off, so any etching, onset or end of growth there is unsure. Up to 400 °C the film is etched as RhO2 in only some functionals (375 to 400 °C in RPBE), so that may be their error. At 375 °C that gas's vapour pressure is about 1e-17 Pa in rev-vdW-DF2, 1e-23 Pa in r²SCAN+rVV10, 1e-18 Pa in optB88-vdW and 1e-5 Pa in RPBE. Near or below the simulated amounts of O*, DFT's layers rebuild the face or react, so their saturation is unsure, and a real face may go on reacting.", "rev-vdW-DF2": {"outcomes": {"50 to 125 °C": "no growth of Rh", "150 to 650 °C": "self-limited growth"}, "°C": [100, 150, 200, 250, 300, 350, 400], "Rh in a cycle": [0, 0.89, 1.5, 1.5, 1.5, 1.5, 1.5], "Rh from the precursor alone, with no sink for its carbon": [0, 0, 0, 0, 0, 0, 0], "Rh from the precursor alone, if its residues can form solids, and its carbon graphite, with no barrier": [0, 0, 0, 0, 3.1, 3.8, 12], "C left in broken ligands by its first dose": [18, 17, 17, 17, 16, 16, 16], "at_125_°C_where_the_cycles_give_no_growth": {"left_on_each_nm2": {"CCHCH2CCCHCHC*": 2.7, "H*": 0.32, "CH2CCCH*": 0.13, "CHCCCHCHC*": 0.074}, "most_limiting_step": "CCHCH2CCCHCHC* → CCH2CHC* + CCHCHC*, in the dose and purge of H2. Its barrier on the bare face is 1.60 eV. Made ten times faster both ways, it raises the growth a few cycles later from 0.00034 to 0.0016, the most of 49 tried that pile up no residue. Over the last 20 of 200 more cycles the mean growth is 0.0022 with that haste, and 0.00031 without."}}, "r²SCAN+rVV10": {"outcomes": {"50 to 150 °C": "no growth of Rh", "175 to 650 °C": "self-limited growth"}, "°C": [100, 150, 200, 250, 300, 350, 400], "Rh in a cycle": [0, 0.013, 1.4, 1.5, 1.5, 1.4, 1.4], "Rh from the precursor alone, with no sink for its carbon": [0, 0, 0, 0, 0, 0, 0], "Rh from the precursor alone, if its residues can form solids, and its carbon graphite, with no barrier": [0, 0.012, 0, 0, 0, 2.5, 5.1], "still_changing_in_the_last_cycle": "75 °C", "C left in broken ligands by its first dose": [18, 18, 16, 16, 16, 16, 16], "at_150_°C_where_the_cycles_give_no_growth": {"left_on_each_nm2": {"H*": 4.5, "CCHCH2CCCHCHC*": 2.6, "CH2CCCH*": 0.072, "CHC(C)O*": 0.071}, "most_limiting_step": "CCHCH2CCCHCHC* → CCH2CHC* + CCHCHC*, in the dose and purge of H2. Its barrier on the bare face is 1.55 eV. Made ten times faster both ways, it raises the growth a few cycles later from 0.013 to 0.24, the most of 45 tried that pile up no residue. Over the last 20 of 200 more cycles the mean growth is 0.24 with that haste, and 0.013 without."}}, "optB88-vdW": {"outcomes": {"50 to 125 °C": "no growth of Rh", "150 to 650 °C": "self-limited growth"}, "°C": [100, 150, 200, 250, 300, 350, 400], "Rh in a cycle": [0, 0.84, 1.6, 1.6, 1.5, 1.6, 1.5], "Rh from the precursor alone, with no sink for its carbon": [0, 0, 0, 0, 0, 0, 0], "Rh from the precursor alone, if its residues can form solids, and its carbon graphite, with no barrier": [0, 0, 0, 0.66, 2.9, 4.4, 6.0], "C left in broken ligands by its first dose": [18, 18, 18, 17, 17, 17, 16], "at_125_°C_where_the_cycles_give_no_growth": {"left_on_each_nm2": {"CCHCH2CCCHCHC*": 2.6, "CHCCCHCHC*": 0.16, "CH2CCCH*": 0.14, "CHC(C)O*": 0.053}}}, "RPBE": {"outcomes": {"50 to 350 °C": "no growth of Rh", "375 to 650 °C": "etching"}, "°C": [100, 150, 200, 250, 300, 350, 400], "Rh in a cycle": [0.016, 0.1, 0.12, 0.1, 0.1, 0.086, -3.0], "Rh from the precursor alone, with no sink for its carbon": [0, 0, 0, 0, 0, 0, 0], "Rh from the precursor alone, if its residues can form solids, and its carbon graphite, with no barrier": [0, 0.0066, 0.0087, 0.011, 0.015, 0.019, 0.024], "C left in broken ligands by its first dose": [3.1, 1.9, 1.6, 1.1, 1.1, 1.1, 1.1], "at_350_°C_where_the_cycles_give_no_growth": {"left_on_each_nm2": {}, "most_limiting_step": "Rh(acac)(cod)* → Rh(cyclo[CCH2CH2CHCHCH2CH2CH])(acac)* + H*, in the dose and purge of Rh(acac)(cod). Its barrier on the bare face is 0.28 eV. Made ten times faster both ways, it raises the growth a few cycles later from 0.086 to 0.18, the most of 45 tried that pile up no residue. Over the last 20 of 200 more cycles the mean growth is 0.18 with that haste, and 0.086 without."}}, "rev-vdW-DF2, if every adsorbate crowds every other": {"50 to 175 °C": "no growth of Rh, with solid RhO2 favoured", "200 to 650 °C": "self-limited growth"}}, "one_simulated_cycle": {"about": "Cycle 3 of rev-vdW-DF2's simulation at 275 °C, on each nm². Only the largest amounts are given.", "doses": [{"dose": "Rh(acac)(cod)", "gases_given_off_less_taken_up": {"H2(g)": 11, "CO(g)": 3.0, "Rh(acac)(cod)(g)": -1.5}, "left_after_its_purge": {"C*": 3.5, "CCHCHC*": 1.9, "CCHCH2CCCHCHC*": 0.48, "CCHCC*": 0.22, "CHCCCHCHC*": 0.1}}, {"dose": "O3", "gases_given_off_less_taken_up": {"O2(g)": 110000, "O3(g)": -72000, "CO2(g)": 16, "H2O(g)": 3.4}, "left_after_its_purge": {"O*": 21, "RhO2*": 0.21}}, {"dose": "H2", "gases_given_off_less_taken_up": {"H2(g)": -22, "H2O(g)": 22}, "left_after_its_purge": {}}]}, "simulated_window_up_to_400_°C": {"rev-vdW-DF2": "150 to 400 °C", "r²SCAN+rVV10": "175 to 400 °C", "optB88-vdW": "150 to 400 °C", "RPBE": "none", "agreement": "The functionals disagree on whether there is one.", "rev-vdW-DF2, if every adsorbate crowds every other": "200 to 400 °C", "what the precursor's own deposition leaves of each window if its carbon can also become graphite with no barrier": {"rev-vdW-DF2": "150 to 250 °C", "r²SCAN+rVV10": "175 to 325 °C", "optB88-vdW": "150 to 225 °C"}, "caveat": "Within rev-vdW-DF2's window, a long dose of the precursor by itself favours solid C. It might go on decomposing on that solid, which the model can't show, so a real window may end far lower.", "solids_within_a_cycle": "At 275 °C rev-vdW-DF2 favours solid C after Rh(acac)(cod), by 0.93 eV an atom; and RhO2 after O3, by 1.03 eV an atom. The model keeps such atoms on top, for another dose to remove, so a real film may be less pure, or that solid."}}